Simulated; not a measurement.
{"formula": "Pd3Ag", "space_group": "Cmmm", "property": "optical response and colour of a metal", "method": {"name": "r²SCAN", "program": "dft", "known_error": "In our tests on 21 metals, its reflectance near 633 nm missed the measured one by 4 percentage points in the median, but by 19 to 28 in copper, TiN and AuAl₂, and in an earlier test by 38 in VN."}, "notes": ["The spectrum is that of independent particles, without local fields or spin–orbit coupling. The free electrons' damping isn't calculated, but taken as 0.1 eV. The transitions between bands are smeared by 0.1 eV, and their lifetimes, which would smooth peaks and dips, are left out.", "A reflectance is a flat surface's at normal incidence, and the colour is that of its mirror reflection in daylight. They and ε are means over polarisations. The film is free-standing and has that mean ε, and the sunlight is AM1.5G. The sphere is far smaller than the wavelength, and a value for a range is a mean over photon energy.", "r²SCAN puts the filled d bands of Ag too high, so any transitions from them begin too low, in a true metal by some tenths of an eV. These are the figures of the magnetic order that is given, and can change much with that order. The plasma energy and colour can be far off if the moments are false.", "The lowest plasmon is taken as the first energy at which ε₁ rises through zero with an ε₂ under 2, or under 5 if that zero is sharp. The strongest peak of energy loss can lie far higher."], "caution": "The crystal's structure or ground state is in some doubt; see the notes after the results.", "structure": {"cell": {"a": 5.553, "b": 8.033, "c": 2.77}, "sites": [["Pd", "2a", 0, 0, 0], ["Pd", "4f", 0.25, 0.25, 0.5], ["Ag", "2b", 0.5, 0, 0]], "relaxed_in": "r²SCAN", "starting_structure": "a calculated one, made by putting other elements into a structure from the Materials Project or the Crystallography Open Database and relaxing it with the learned potential PET-OMat"}, "values": {"unscreened_plasma_energy_of_free_electrons_eV": 6.23, "least_unscreened_plasma_energy_over_polarisations_eV": 5.87, "polarisation_of_plasmon_and_onset": "along c", "lowest_plasmon_eV": 7.35, "interband_onset_eV": null, "reflectance_percent": {"450 nm": 59, "550 nm": 64, "633 nm": 67, "650 nm": 67}, "permittivity_at_633_nm": {"ε1": -11, "ε2": 16}, "interband_ε2": {"0.5 eV": 61, "0.75 eV": 40, "1 eV": 30, "1.25 eV": 25, "1.5 eV": 21, "2 eV": 16, "3 eV": 9.0, "5 eV": 5.0}, "plasmonic_quality_−ε1/ε2_at_633_nm": 0.68, "colour_CIELAB": {"L*": 84, "a*": 0, "b*": 4, "C*": 4}, "sunlight_absorbed_by_an_opaque_piece_percent": 29, "daylight_through_a_10_nm_film_percent": 27, "width_of_hyperbolic_range_eV": 0.0, "absorption_of_a_small_sphere_in_water_um2_per_um3": {"400 to 700 nm": 20, "700 to 1350 nm": 4.1}, "mean_interband_ε2_from_800_to_2500_nm": 33}, "ground_state": {"method": "r²SCAN", "program": "dft", "energy_above_hull_meV_per_atom": 5, "magnetic_order": "ferromagnetic", "kind_of_order_is_decided_in_this_method": false}, "notes_on_the_results": {"notes": ["The free electrons' plasma energy is 6.23 eV (6.1 along a, 5.9 along b and 6.7 along c). The plasmon is given for light polarised along c, where the crystal conducts best. With the transitions between bands, the lowest plasmon lies at 7.35 eV, where that polarisation's ε₁ rises through zero and ε₂, with the free electrons' part, is 1.9. By axis, the lowest plasmons are: 7.40 eV along a, 7.41 eV along b and 7.35 eV along c.", "For light polarised along c, the ε₂ of the transitions between bands is already over 1 at 0.3 eV, the lowest energy that is looked at, so no onset is given. A clear window, in which it stays under 1 just above the plasmon, is looked for only where the plasmon lies under 5 eV.", "At 633 nm, depending on the polarisation, it reflects 68% along a, 65% along b and 67% along c, a contrast of 2 points by the unrounded values.", "The absorption of a small sphere of it in water has no strong, clear peak between 0.5 and 5 eV, but rises to 99 μm² per μm³ by 5 eV. The sphere's plasmon needs ε₁ near −3.5 and a small ε₂.", "From 7.35 eV to 7.40 eV, ε₁ is negative for one polarisation and positive for another. But to count as hyperbolic it has to be larger in size than ε₂ in both, and no such range is 0.05 eV wide. Within that stretch it comes nearest at 7.38 eV, where ε is −0.02 + 1.8i along a, −0.03 + 2.0i along b and 0.03 + 1.9i along c.", "The remaining notes are on the crystal's structure and ground state.", "The magnetic order is undecided, since the lowest states are too close to rank with confidence. DFT often gives a metal weak moments that the real one lacks, so this one's may not be real."]}, "run_times": {"this_property": ["r²SCAN single point with independent-particle optics (4 atoms, 3,456 k-points, 35 empty bands, spin-polarised): 5.3 min on 16 vCPUs (AMD EPYC)."]}}